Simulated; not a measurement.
{"formula": "Sr2Bi2O2Se3", "space_group": "C2/m", "property": "point defect", "of": {"defect": "Eu on Bi's site"}, "method": {"name": "HSE06 supercell at one k-point, with the atoms held where r²SCAN left them after a search in PBEsol, and corrected for its size", "program": "VASP 6.6.1, with our DFT code for the band gap and the permittivities, and pydefect 0.10.1 for the correction", "known_error": "Levels of a 4f shell weren't checked against measurement, but in r²SCAN Eu's lay 1.1 and 2.9 eV nearer the valence band, in two crystals, than an empirical model of spectra puts them."}, "notes": ["Charges from +2 to −2 were calculated, in a supercell of 54 atoms whose images lie 10.2 Å apart. There, at one mean-value k-point, away from Γ, VASP relaxed 16 defect structures with PBEsol, and then, with r²SCAN, the best at each charge that the defect held. A relaxation stops, often at its first step in the second functional, once it is predicted to gain under 4 meV more in the first or 8 meV in the second, and that gain is counted. One that runs out of steps may have up to 50 meV left. The size correction (after Kumagai and Oba) uses a static permittivity of 12 to 83 by axis.", "Each charge's spin was set by Hund's rule. An electron that might trap itself beside it wasn't sought.", "The remaining notes are on the crystal's structure and ground state.", "Without spin–orbit coupling, the gap in r²SCAN of a compound of Pb, Bi or Po can be far wider than the real one, as it is in PbTe and Bi₂Te₃.", "With spin–orbit coupling a gap in r²SCAN is usually too narrow, so it needn't be nearer the real one than the gap without."], "caution": "Some of these results are doubtful; see the notes after them.", "structure": {"cell": {"a": 13.566, "b": 4.101, "c": 9.581, "beta": 123.17}, "sites": [["Sr", "4i", 0.1069, 0, 0.3977], ["Bi", "4i", 0.3086, 0, 0.8624], ["O", "4i", 0.3126, 0, 0.6479], ["Se", "2a", 0, 0, 0], ["Se", "4i", 0.3714, 0, 0.2858]], "relaxed_in": "r²SCAN", "starting_structure": "a measured one from the Crystallography Open Database"}, "values": {"stable_charges": null, "transition_levels": null}, "ground_state": {"method": "r²SCAN", "program": "our DFT code", "energy_above_hull_meV_per_atom": 0, "magnetic_order": "none"}, "notes_on_the_results": {"notes": ["VASP then ran HSE06 on three of the defect's structures and on the perfect cell, with the atoms held. Those are the states that were stable in r²SCAN or might become so, with any other spin that lay lowest in PBEsol but that neither of the two could hold, and the hybrid hasn't tested any other charge. The valence-band top is the perfect cell's highest level, moved by r²SCAN's step from its k-point to the true top, and the gap of 1.7 eV is HSE06's by our DFT code. These values leave out spin–orbit coupling, which narrows the ground state's gap by 0.45 eV.", "Its levels in HSE06 aren't settled, since not every run finished soundly.", "Counting from the valence-band top, the study from r²SCAN's energies, in the same gap, has (0/−1) at 0.78 eV.", "These further numbers aren't settled. HSE06 has only a state at a charge of −1, and so no level.", "The remaining notes are on the crystal's structure and ground state.", "The crystal's relaxation began in space group P2_1/c with 18 atoms in the primitive cell, and ended within 0.03 Å of the higher symmetry of space group C2/m."]}, "run_times": {"this_property": ["Our DFT code, r²SCAN single point (9 atoms, 48 k-points): 8 s on 4 vCPUs (AMD EPYC).", "Our DFT code, HSE06 single point with band energies (9 atoms, 81 k-points, bands at 5 k-points): 2.6 min on 16 vCPUs (AMD EPYC).", "Our DFT code, r²SCAN single point with band energies (9 atoms, 108 k-points, bands at 4 k-points): 24 s on 4 vCPUs (AMD EPYC).", "Our DFT code, r²SCAN DFPT Γ-point phonons, permittivity and Born charges with their ground state (9 atoms, 81 k-points, 375-point k-mesh for the density and further k-points of its own for the field's response): 1.9 min on 16 vCPUs (AMD EPYC).", "pydefect, finite-size charge corrections, 18 runs: 2 to 3 s each on 4 vCPUs (AMD EPYC), summing to 51 s.", "Its runs, timed or not, include those on the perfect crystal, and the semilocal search for the defect's structures."]}}